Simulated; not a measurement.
{"material": "amorphous Ge₃₆Sb₁₆Te₃₁Se₁₇", "nominal_atomic_percent": {"Ge": 36.0, "Sb": 16.0, "Se": 17.0, "Te": 31.0}, "how_its_cells_were_made": "A learned potential (a NEP) cooled 6 melts of about 100 atoms (starting temperature 1200 K) at 0.7 K/ps, under 0.3 GPa, and another, PET-MAD, annealed them. VASP, in r²SCAN+rVV10 without spin, then relaxed each glass's atoms and volume at 0 K. The melts were cooled under a load, which was chosen to bring six trial glasses near their measured densities. So fast a quench leaves more disorder than a real glass has, and the composition may really crystallise or unmix.", "remarks": ["Some of these results are doubtful; see the notes after them."], "cell": "Number 5 of 5. One cell's values scatter about the glass's.", "atoms_in_the_cell": {"Ge": 36, "Sb": 16, "Se": 17, "Te": 31}, "structure": {"method": "A learned potential's quench, last relaxed in r²SCAN+rVV10 by our DFT code.", "cubic_cell_side_angstrom": 14.495, "positions_angstrom": {"Ge": [[4.39, 13.28, 10.75], [13.26, 6.77, 13.99], [7.74, 12.72, 9.23], [10.85, 2.0, 5.38], [4.38, 8.19, 6.94], [8.18, 0.49, 14.45], [10.74, 7.24, 1.83], [5.05, 12.63, 13.04], [0.58, 1.5, 4.65], [4.75, 5.29, 3.66], [2.73, 1.33, 0.52], [2.75, 5.57, 7.71], [14.01, 13.84, 5.41], [14.34, 3.27, 13.46], [5.13, 12.64, 3.65], [13.69, 1.76, 2.42], [7.94, 0.03, 11.0], [6.84, 4.71, 7.13], [5.54, 11.55, 9.3], [11.28, 0.85, 8.55], [10.4, 9.17, 0.3], [11.0, 12.81, 7.44], [7.92, 11.87, 1.69], [2.16, 2.31, 6.41], [8.13, 2.8, 5.78], [1.71, 13.0, 2.24], [6.58, 4.7, 0.14], [7.11, 6.89, 1.26], [10.09, 4.63, 8.5], [5.22, 10.56, 7.08], [4.36, 3.22, 5.6], [11.93, 2.72, 12.56], [11.82, 8.45, 12.86], [7.46, 10.92, 6.12], [6.33, 1.51, 3.13], [3.83, 8.31, 9.36]], "Sb": [[0.42, 7.3, 1.53], [13.03, 5.0, 4.97], [12.8, 7.56, 3.52], [12.64, 10.24, 11.02], [1.33, 11.17, 13.13], [0.93, 0.54, 9.21], [3.19, 5.03, 13.84], [12.0, 8.17, 8.7], [9.07, 8.81, 6.38], [9.05, 8.53, 9.28], [10.0, 6.57, 12.12], [2.04, 10.32, 9.02], [10.98, 13.73, 12.05], [2.73, 8.65, 4.86], [0.58, 9.47, 6.61], [4.06, 10.28, 13.84]], "Se": [[6.84, 10.74, 3.8], [0.03, 5.49, 12.44], [8.01, 5.79, 9.04], [12.59, 0.92, 10.74], [1.12, 13.83, 0.1], [0.32, 3.74, 1.3], [2.01, 13.41, 11.01], [8.73, 6.99, 3.05], [11.8, 3.15, 3.31], [2.94, 0.41, 7.69], [4.7, 3.91, 7.99], [1.09, 3.72, 7.99], [7.67, 3.55, 3.49], [4.61, 3.7, 1.15], [8.28, 13.11, 6.81], [12.76, 12.11, 12.93], [12.61, 2.38, 7.18]], "Te": [[8.0, 8.56, 13.9], [3.46, 11.04, 2.06], [11.96, 5.48, 10.14], [11.55, 10.1, 6.36], [10.35, 5.47, 5.97], [9.9, 11.29, 9.82], [3.47, 11.88, 5.71], [8.55, 3.13, 14.22], [10.52, 11.25, 1.84], [14.0, 12.84, 7.91], [11.15, 5.21, 0.08], [14.28, 9.98, 0.75], [2.78, 0.48, 3.53], [6.2, 6.82, 5.66], [2.84, 6.17, 10.35], [8.53, 14.4, 2.65], [7.56, 12.19, 12.53], [5.53, 5.45, 12.36], [2.16, 5.86, 4.47], [5.54, 1.08, 10.52], [14.25, 6.88, 7.31], [0.72, 8.94, 11.15], [2.26, 2.61, 12.45], [11.3, 0.78, 14.41], [4.76, 7.67, 1.94], [5.18, 0.04, 0.3], [9.14, 2.31, 9.2], [11.47, 13.9, 4.79], [14.38, 11.87, 3.7], [5.92, 1.03, 5.84], [5.75, 9.39, 10.79]]}}, "density": {"method": "The volume that VASP's r²SCAN+rVV10 gave after the learned potential's quench.", "known_error": "It was about 4% under the measured density in 32 chalcogenide glasses and films.", "g_per_cm3": 5.38}, "thermal_conductivity": {"method": "Calculated by the harmonic theory of Allen and Feldman, in r²SCAN+rVV10 without spin, by our plane-wave PAW DFT code. That relaxed the cell's atoms again at its volume, to 0.003 eV/Å, and found its force constants by perturbation theory, at 300 eV and Γ. They were interpolated to 4×4×4 wavevectors. The long-ranged forces of the Born charges are left out in this cell, where the filled and empty levels at that k-point, which may be a defect's, lie within 0.5 eV, and the levels there are smeared by 0.05 eV. A mode's diffusivity sums its couplings to the others by the heat flux, and we gave that sum's delta function a Gaussian's standard deviation of 0.33 meV, which is four spacings of the lower half of the modes. The modes have Bose–Einstein statistics, and the structure is frozen at every temperature. Anharmonicity, the long free paths of sound waves, any electrons' heat and a film's interfaces are left out.", "known_error": "It usually reads low, and it failed its check on changes. For about 35 chalcogenide glasses and films at room temperature, it gave a median of about 0.75 of the measured value, and 0.6 to 1.15 for eight in ten. Most bulk selenides read about 0.7, as did Ge₂Sb₂Te₅, the best-measured film, while one laboratory's films and two Te-rich glasses mostly read high. It followed the changes among bulk Ge–Ga–Se glasses, but among like tellurides it did worse than assuming none. Other temperatures are unchecked, and many such glasses soften or crystallise below 600 K.", "at_300_k_w_per_m_k": 0.163, "along_x_y_and_z_at_300_k_w_per_m_k": [0.176, 0.162, 0.152], "by_temperature_w_per_m_k": {"100 K": 0.151, "150 K": 0.158, "200 K": 0.161, "250 K": 0.162, "300 K": 0.163, "400 K": 0.164, "500 K": 0.164, "600 K": 0.164}}, "notes_on_the_results": {"remarks": ["1 of the 6 melts ended with crystallites or stacked layers, and is left out."]}, "run_times": ["r²SCAN+rVV10 relaxation, perturbation theory and Allen–Feldman sums in our DFT code (100 atoms): 1,067 s on 16 vCPUs (AMD EPYC)."]}